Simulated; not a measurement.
{"formula": "Ga2Te3", "space_group": "Imm2", "property": "dielectric response", "method": {"name": "r²SCAN perturbation theory for the field, and r²SCAN+rVV10 finite displacements for the vibrations, at 0 K", "program": "dft", "known_error": "In our tests against measurements, in r²SCAN, electronic permittivities of main-group and closed-shell compounds were typically 4% too high (65 crystals), and static ones under 20 were 4% off (85, mostly measured at room temperature)."}, "notes": ["In our tests on crystals that have gaps under 1.5 eV and no Pb or Bi, the electronic permittivity was up to 40% off.", "The indices and the reflectance, at normal incidence, hold well below the gap and above the vibrations, and the polarisability is by Clausius and Mossotti's relation. A single permittivity is a mean over directions, and the single index and the reflectance follow from the mean electronic permittivity. The principal indices are listed lowest first, and the birefringence is their spread.", "Tensors have x along a and y in the plane of a and b, and a Born tensor is that of the atom at its site's listed position, with a row for each direction of the field. An element's sites are numbered in the structure's order.", "The listed frequencies are harmonic, at Γ and transverse, with each degenerate set given once. Stability away from Γ wasn't calculated.", "The static permittivity is for a cell that keeps its shape, so it leaves out any part from a piezoelectric strain.", "The values leave out spin–orbit coupling.", "The remaining notes are on the crystal's structure and ground state.", "Without spin–orbit coupling, a narrow gap in r²SCAN+rVV10 of a compound of Sb, Te, Hg or Tl can be too wide as well as too narrow."], "caution": "Some of these results are doubtful; see the notes after them.", "structure": {"cell": {"a": 4.155, "b": 12.533, "c": 6.013}, "sites": [["Ga", "4d", 0, 0.1613, 0], ["Te", "2a", 0, 0, 0.2603], ["Te", "4d", 0, 0.3439, 0.2208]], "relaxed_in": "r²SCAN+rVV10", "starting_structure": "a calculated one from the Materials Project"}, "values": {"static_permittivity": 12.4, "electronic_permittivity": 9.66, "ionic_permittivity": 2.76, "refractive_index": 3.11, "principal_refractive_indices": [3.098, 3.101, 3.124], "birefringence": 0.026, "reflectance_below_the_gap": 0.263, "electronic_polarisability_Å3_per_formula_unit": 27.8, "static_permittivity_tensor": [[13.8, 0, 0], [0, 11.7, 0], [0, 0, 11.7]], "electronic_permittivity_tensor": [[9.76, 0, 0], [0, 9.61, 0], [0, 0, 9.6]], "born_charges_e": [{"site": "Ga", "mean": 2.57, "tensor": [[2.67, 0, 0], [0, 2.63, -0.7], [0, 0.65, 2.42]]}, {"site": "Te1", "mean": -1.58, "tensor": [[-0.6, 0, 0], [0, -2.51, 0], [0, 0, -1.63]]}, {"site": "Te2", "mean": -1.78, "tensor": [[-2.37, 0, 0], [0, -1.37, -0.77], [0, -0.66, -1.61]]}], "infrared_active_frequencies_cm-1": [33, 82, 93, 105, 142, 171, 198, 204, 224, 230], "permittivity_that_each_adds": [0.31, 0.0, 0.11, 0.01, 0.01, 1.04, 0.48, 0.28, 0.39, 0.12], "other_optical_frequencies_cm-1": [62, 168], "highest_polar_longitudinal_frequency_cm-1": 241}, "ground_state": {"method": "r²SCAN+rVV10", "program": "dft", "energy_above_hull_meV_per_atom": 11, "magnetic_order": "none"}, "notes_on_the_results": {"notes": ["The least direct gap is only 0.74 eV in r²SCAN+rVV10, whose gaps are usually too narrow, so the electronic permittivity and the figures that grow with it may be too large. In our tests r²SCAN's ε∞ was 7% above measurement in GaAs, but 29% in Cu₂O, whose band edge has d states.", "Of the 2.76 that the ions add to the mean permittivity, 1.04 comes from the vibration at 171 cm⁻¹ (kinetic energy 65% Ga and 35% Te), 0.48 from that at 198 cm⁻¹ (61% Ga and 39% Te) and 0.39 from that at 224 cm⁻¹ (69% Ga and 31% Te). The lowest vibration that adds 0.1 or more is at 33 cm⁻¹ (92% Te), and adds 0.31. The polar vibrations' mean frequency, weighted by what each adds and taken over inverse squares, is 88 cm⁻¹.", "The lowest optical vibration's kinetic energy is 92% Te, and the highest one's 75% Ga and 25% Te.", "The remaining notes are on the crystal's structure and ground state.", "The crystal lies 11 meV per atom above another structure of this formula, one from the Materials Project in space group Cc."]}, "run_times": {"this_property": ["r²SCAN+rVV10 finite-difference Γ-point phonons with their ground state (5 atoms, 243 k-points): 35 s on 16 vCPUs (AMD EPYC).", "r²SCAN DFPT permittivity and Born charges with their ground state (5 atoms, 243 k-points, further k-points of its own for the field's response): 45 s on 16 vCPUs (AMD EPYC).", "Together these used 21 vCPU-minutes."]}}